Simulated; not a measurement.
{"formula": "Y3Co3Zn", "space_group": "Cmcm", "property": "magnetic ground state among collinear orders", "method": {"name": "r²SCAN", "program": "dft", "known_error": "On metals of V to Ni other than oxides and halides in our tests, it told rightly whether a magnet has a net moment or is an antiferromagnet in 82 of 96, made strong magnets' net moments 14% too large on average, and gave moments to 13 of 22 that have no magnetic order. Its competing phases and elements may have used any of our builds. Put on one zero, their energies agreed within 0.13 meV per atom in nine of ten, but about one magnetic run in fifty ended in another state."}, "notes": ["The moments are spins alone, and a site's is that within a sphere whose radius is about 0.4 of its atom's shortest bond.", "A label such as Y1 counts that element's sites, in the structure's order.", "r²SCAN puts the magnetic metals Cr, Fe and Co too low in energy beside many of their compounds, so one that has been made can seem unstable, most of all where that element is among its competing phases.", "Plain r²SCAN's moments in the antiferromagnetic metals that we tested were about right where the measured ones are large, but 1 to 2 μB too high where those are about 2 μB or less. Plain r²SCAN also gives moments, small or large, to many metals that have no magnetic order."], "caution": "Some of these results are doubtful; see the notes after them.", "structure": {"cell": {"a": 4.338, "b": 9.97, "c": 12.381}, "sites": [["Y", "4c", 0, -0.0128, 0.25], ["Y", "8f", 0, 0.2773, 0.1058], ["Co", "4c", 0, 0.6772, 0.25], ["Co", "8f", 0, 0.4317, 0.5861], ["Zn", "4a", 0, 0, 0]], "relaxed_in": "r²SCAN", "starting_structure": "a calculated one from the Alexandria database"}, "values": {"magnetic_order": "antiferromagnetic", "kind_of_order_is_decided_in_this_method": true, "net_moment_μB_per_formula_unit": 0.0, "site_moments_μB": {"Y1": [0.07, -0.07], "Y2": [0.06, -0.06], "Co1": [1.41, -1.41], "Co2": [1.42, -1.42], "Zn": [0.03, -0.03]}, "list_of_orders": [{"order": "the ground state's order (spins opposed in none of the Co2–Co2 pairs at 2.49 Å, none of the Co1–Co1 pairs at 4.32 Å and all of the Co2–Co2 pairs at 4.78 Å)", "energy_meV_per_magnetic_atom": -13.9}, {"order": "spins opposed in none of the Co2–Co2 pairs at 2.49 Å, all of the Co1–Co1 pairs at 4.32 Å and half of the Co2–Co2 pairs at 4.78 Å", "energy_meV_per_magnetic_atom": 0.0}, {"order": "parallel spins", "energy_meV_per_magnetic_atom": 0}]}, "ground_state": {"method": "r²SCAN", "program": "dft", "energy_above_hull_meV_per_atom": 37}, "notes_on_the_results": {"notes": ["By their coarse meshes of k-points, the list's energies can be several meV off.", "Spins are parallel out to 4.34 Å, and opposed in all of the Co2–Co2 pairs at 4.73 Å and in none of the Co1–Co2 pairs at 4.83 Å. The spins form alternating (100) layers, 2.2 Å apart.", "This is the lowest state found from 21 collinear starts. The list's distances and energies, per Co, are from rougher runs with fewer k-points, on the structure relaxed from parallel spins. With the two compared states relaxed and with the full k-points, this state lies 17.6 meV per Co below parallel spins. The list leaves out further states, from +52 up."]}}